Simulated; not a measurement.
{"formula": "Rb2SnBr6", "space_group": "Fm-3m", "property": "Mössbauer parameters", "of": {"nucleus": "119Sn"}, "method": {"name": "r²SCAN+rVV10", "program": "dft", "known_error": "In our tests its isomer shifts missed 27 measured ones by 0.12 mm/s on average, and its splittings were typically a quarter off, and too large for tin(II)."}, "notes": ["The parameters are for atoms at rest. Velocities are for the γ ray of 23.87 keV.", "The isomer shift is against CaSnO₃ or SnO₂, from the density at the nucleus by a straight line that is fitted to the measured shifts of 27 sites. How well it ranks similar crystals hasn't been tested.", "The values leave out spin–orbit coupling.", "The remaining notes are on the crystal's structure and ground state.", "The gap of a halide in r²SCAN+rVV10 is typically 25 to 35% too narrow, by our tests."], "structure": {"cell": {"a": 10.588}, "sites": [["Rb", "8c", 0.25, 0.25, 0.25], ["Sn", "4a", 0, 0, 0], ["Br", "24e", 0.2468, 0, 0]], "relaxed_in": "r²SCAN+rVV10", "starting_structure": "a calculated one from the Materials Project"}, "values": {"sites": {"Sn": {"isomer_shift_mm_per_s": 1.02, "quadrupole_splitting_mm_per_s": 0}}}, "ground_state": {"method": "r²SCAN+rVV10", "program": "dft", "energy_above_hull_meV_per_atom": 0, "magnetic_order": "none"}, "notes_on_the_results": {"notes": ["By Löwdin's projections, Sn's valence shell holds 1.16 s and 1.93 p electrons. These counts move charge from anions to cations, so they compare only between sites with like neighbours, and to about 0.03 electron. In a few test crystals an s electron was worth about +3.6 mm/s of shift, and a p electron −0.4."]}, "run_times": {"this_property": ["r²SCAN+rVV10 single point with electric field gradients (9 atoms, 5×5×5 k-mesh): 9 s on 4 vCPUs (AMD EPYC).", "r²SCAN+rVV10 single point (9 atoms, 5×5×5 k-mesh): 9 s on 4 vCPUs (AMD EPYC).", "Together these used 72 vCPU-seconds."]}}